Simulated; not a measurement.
{"formula": "KBi2CuS4", "space_group": "Cmc2_1", "property": "point defect", "of": {"defect": "K vacancy"}, "method": {"name": "DD-RSH-CAM supercell at one k-point, with the atoms held where r²SCAN left them after a search in PBEsol, and corrected for its size", "program": "VASP 6.6.1, with our DFT code for the band gap and the permittivities, our DFT code for the step to the valence-band top, and pydefect 0.10.1 for the correction", "known_error": "This sort of defect wasn't checked systematically, but donors' levels deeper than 0.1 eV were 0.4 eV from measured ones on average, and anion vacancies' 0.2 eV. Any check of this hybrid's levels against measurement, here or in the notes, used r²SCAN's step from the supercell's highest filled level to the valence-band top. None was repeated with the hybrid's own step, which is used here. That step is calculated in our DFT code, and is taken to be the same in VASP."}, "notes": ["The remaining notes are on the crystal's structure and ground state.", "The ground state's two gaps alone don't show whether spin–orbit coupling has inverted the bands.", "r²SCAN puts Cu's and Ag's filled d levels too high, so such a compound's gap is typically 0.6 to 1.1 eV too narrow, and can close.", "With spin–orbit coupling a gap in r²SCAN is usually too narrow, unless the bands are inverted, so it needn't be nearer the real one than the gap without."], "structure": {"cell": {"a": 4.022, "b": 13.821, "c": 14.33}, "sites": [["K", "4a", 0, 0.1112, 0], ["Bi", "4a", 0, 0.3493, 0.2098], ["Bi", "4a", 0, 0.3817, 0.827], ["Cu", "4a", 0, 0.1486, 0.5262], ["S", "4a", 0, 0.0158, 0.78], ["S", "4a", 0, 0.2546, 0.373], ["S", "4a", 0, 0.2671, 0.6431], ["S", "4a", 0, 0.4289, 0.0065]], "relaxed_in": "r²SCAN", "starting_structure": "a measured one from the Crystallography Open Database"}, "values": {"host_band_gap_eV": 1.63, "stable_charges": [0, -1], "further_charges_may_be_stable": true, "transition_levels": [{"charges": "0/-1", "above_valence_band_eV": 0.84, "below_conduction_band_eV": 0.79}]}, "ground_state": {"method": "r²SCAN", "program": "our DFT code", "energy_above_hull_meV_per_atom": 1, "magnetic_order": "none"}, "notes_on_the_results": {"notes": ["Charges from +1 to −1 were calculated, in a supercell of 80 atoms whose images lie 12.2 Å apart. There, at one mean-value k-point, away from Γ, VASP relaxed five defect structures with PBEsol, and then, with r²SCAN, the best at each charge that the defect held. A relaxation stops, often at its first step in the second functional, once it is predicted to gain under 4 meV more in the first or 8 meV in the second, and that gain is counted. One that runs out of steps may have up to 50 meV left. The size correction (after Kumagai and Oba) uses a static permittivity of 30 to over 200 by axis.", "VASP then ran DD-RSH-CAM on two of the defect's structures and on the perfect cell, with the atoms held. Those are the states that were stable in r²SCAN or might become so, and the hybrid hasn't tested any other charge. The valence-band top is the perfect cell's highest level, moved by DD-RSH-CAM's own step from its k-point to the true top, and the gap of 1.6 eV is DD-RSH-CAM's by our DFT code. These values leave out spin–orbit coupling, which narrows the ground state's gap by 0.58 eV. The step from the perfect cell's highest filled level to the valence-band top is 0.25 eV, by two DD-RSH-CAM runs in our DFT code on r²SCAN's structures: the perfect supercell at its one k-point, and the crystal's own cell on a k-mesh. Having only one k-point shifts that level, usually downwards through the exact exchange, and counting the step from it cancels that error. DD-RSH-CAM's share of exact exchange falls from 100% at short range to 10% at long range, which is the inverse of the crystal's electronic permittivity, and is half way between at 0.4 Å. In our tests DD-RSH-CAM gives Cu₂O its measured gap, but makes those of CuCl, CuBr and CuI 0.5 to 0.8 eV too wide.", "As the Fermi level rises through the gap, the defect's charge goes from 0 to −1. (0/−1) lies 0.84 eV above the valence-band top and 0.79 eV below the conduction-band bottom. No positive state was found to be stable in the gap (but no starting structure put a second hole into the first one's distortion).", "Counting from the valence-band top, the study from r²SCAN's energies, in HSE06's gap of 1.5 eV, has (0/−1) at 0.19 eV. That puts (0/−1) 1.31 eV below HSE06's conduction-band bottom. That study's energy at a charge of 0 isn't plain r²SCAN's, whose self-interaction tends to spread a carrier. The trapped hole's energy is taken from its orbital, as calculated in the same structure without that carrier.", "At a charge of −1, its 7 nearest S (at first 3.23 to 3.42 Å away) move by up to 0.3 Å outwards, and its 3 nearest Cu (at first 3.61 to 3.90 Å away) move by under 0.05 Å on average. At a charge of 0, with one unpaired electron and 85% of the atoms' spin on one Cu, its 7 nearest S (at first 3.23 to 3.42 Å away) move by up to 0.3 Å outwards, and its 3 nearest Cu (at first 3.61 to 3.90 Å away) move by under 0.05 Å on average."]}, "run_times": {"this_property": ["Our DFT code, r²SCAN DFPT permittivity and Born charges with their ground state (16 atoms, 80 k-points, 363-point k-mesh for the density and further k-points of its own for the field's response): 3.3 min on 16 vCPUs (Intel Xeon).", "Our DFT code, RPA@r²SCAN dielectric matrix at one q-point with its ground state (16 atoms, 3 k-points, 1,662 empty bands, 150 eV screening cutoff): 85 s on 16 vCPUs (AMD EPYC).", "Our DFT code, DD-RSH-CAM single point (16 atoms, 40 k-points): 2.6 min on 32 vCPUs (AMD EPYC).", "Our DFT code, r²SCAN single point (16 atoms, 24 k-points): 19 s on 4 vCPUs (AMD EPYC).", "Our DFT code, HSE06 single point (16 atoms, 40 k-points): 87 s on 32 vCPUs (AMD EPYC).", "Our DFT code, r²SCAN single point with band energies (16 atoms, 54 k-points, bands at 4 k-points): 24 s on 4 vCPUs (AMD EPYC).", "Our DFT code, r²SCAN DFPT Γ-point phonons, permittivity and Born charges with their ground state (16 atoms, 80 k-points, 363-point k-mesh for the density and further k-points of its own for the field's response): 12 s on one H100 GPU.", "Our DFT code, r²SCAN DFPT Γ-point phonons with their ground state (16 atoms, 240 k-points): 2.5 min on 16 vCPUs (AMD EPYC).", "pydefect, finite-size charge corrections, 14 runs: 2 to 4 s each on 4 vCPUs, summing to 35 s.", "Our DFT code, DD-RSH-CAM single point of the perfect supercell for the step to the valence-band top (80 atoms, 1 k-point): 82 s on 16 vCPUs (Intel Xeon).", "Our DFT code, DD-RSH-CAM single point with band edges for the step to the valence-band top (16 atoms, 56 k-points): 82 s on 16 vCPUs (Intel Xeon).", "Its runs, timed or not, include those on the perfect crystal, and the semilocal search for the defect's structures."]}}